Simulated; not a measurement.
{"formula": "Ba2Ag3Au", "space_group": "Fmmm", "property": "Mössbauer parameters", "of": {"nucleus": "197Au"}, "method": {"name": "r²SCAN", "program": "dft", "known_error": "Those of linear gold(I) were 11 to 38% too small, and those of square-planar gold(III) up to 1.9 mm/s off, most of all where the measured one is near zero."}, "notes": ["Spin–orbit coupling is left out, which can move the gradients at and beside Au. In our tests it moved some heavy elements' by next to nothing, and Bi's in Bi₂Se₃ by over half.", "The line was fitted to shifts from −1.47 to +2.45 mm/s, so one outside that range may be further off."], "values": {"sites": {"Au": {"isomer_shift_mm_per_s": null, "quadrupole_splitting_mm_per_s": 2.36, "Vzz_1e21_V_per_m2": 22.3, "asymmetry": 0.02, "Vzz_axis": "along a"}}}, "structure": {"cell": {"a": 8.675, "b": 9.678, "c": 16.772}, "sites": [["Ba", "8f", 0.25, 0.25, 0.25], ["Ba", "8g", 0.2466, 0, 0], ["Ag", "8i", 0, 0, 0.3342], ["Ag", "16m", 0, 0.2483, 0.417], ["Au", "8i", 0, 0, 0.1669]], "relaxed_in": "r²SCAN", "starting_structure": "a calculated one from the Alexandria database"}, "ground_state": {"method": "r²SCAN", "program": "dft", "energy_above_hull_meV_per_atom": 0, "magnetic_order": "none"}, "notes_on_the_results": {"notes": ["The parameters are for atoms at rest. Velocities are for the γ ray of 77.3 keV. The splitting has the sign of eQVzz, for the ground level's tabulated quadrupole moment Q of +547 mb (Stone, IAEA, INDC(NDS)-0833, 2021).", "At Au the isomer shift comes out as +5.86 mm/s.", "By Löwdin's projections in the DFT code, Au's d orbitals hold 9.76 electrons, and dxy + dx²−y² − (dxz + dyz)/2 − dz² is −0.01, with z along the axis of Vzz. These counts move charge from anions to cations, so they compare only between sites with like neighbours, and to about 0.03 electron. A positive imbalance makes Vzz more positive, but uneven p orbitals, which aren't counted, often outweigh it.", "The isomer shift is against a source in Pt, from the density at the nucleus by a straight line that is fitted to the measured shifts of 12 sites. It misses those by nearly a fifth of their range, so the shift isn't given as a value."]}, "run_times": {"this_property": ["r²SCAN single point with electric field gradients (12 atoms, 600 k-points): 1.9 min on 4 vCPUs (Intel Xeon).", "r²SCAN single point with electric field gradients on a coarser k-mesh as a check (12 atoms, 256 k-points): 62 s on 4 vCPUs (Intel Xeon).", "r²SCAN single point (12 atoms, 256 k-points): 19 s on 16 vCPUs (AMD EPYC).", "Together these used 17 vCPU-minutes."]}}